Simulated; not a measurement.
{"material": "β-Ga₂O₃/β-Al₀.₅In₀.₂₅Ga₁.₂₅O₃ on β-Al₀.₂₅Ga₁.₇₅O₃(001)", "family": "junctions of β-Ga₂O₃'s alloys", "design": {"substrate": "beta-Al0.25Ga1.75O3", "face": "001", "first": "beta-Ga2O3", "second": "beta-Al0.5In0.25Ga1.25O3"}, "junction": "β-Ga₂O₃/β-Al₀.₅In₀.₂₅Ga₁.₂₅O₃ on β-Al₀.₂₅Ga₁.₇₅O₃(001)", "structure": "β-gallia", "substrate": "β-Al₀.₂₅Ga₁.₇₅O₃", "face": "(001)", "method": {"program": "dft", "version": "0.2.0 for most permittivities and relaxations of superlattices", "settings": "PAW at 520 eV. Each layer is relaxed in r²SCAN as a strained bulk crystal. Its band edges are those of a dielectric-dependent hybrid, which is PBE0 with its share of exact exchange set once to the inverse of the layer's electronic permittivity in r²SCAN. r²SCAN adds the shifts from a finer k-mesh and from spin–orbit coupling. The potentials at the atoms of an r²SCAN superlattice line up the two layers, whose middles are held while the interfaces relax, and the barriers are the mean of its two interfaces'."}, "check_against_measurements": {"summary": "The barrier for electrons was compared with 10 measured junctions of β-(Al,Ga)₂O₃ on β-Ga₂O₃ (Bhuiyan et al., 2020, 2021 and 2023; Wakabayashi et al., 2018), each a valence offset from photoemission plus measured gaps, with up to 52% Al, which was rounded to eighths. Its mean error was 0.07 eV in a value and 0.12 eV in a change between two junctions, but nine of the ten come from one laboratory and are uncertain by 0.15 to 0.2 eV, and four are on (100), which isn't offered here since its calculated value depends by up to 0.2 eV on where the alloy's cell is cut. The barrier for holes, on which the type of alignment rests, failed its check, and the face's effect, alloys with In or more Al, other substrates and the gaps are unchecked.", "properties": {"barrier for electrons": {"bar": "met", "least_change_taken_as_resolved": "0.2 eV"}}, "failed": {"barrier for holes": "an error in a change of 0.133 eV, against a bar of 0.06 and 0.125 for predicting no change"}}, "warnings": "An alloy is one small ordered cell, the interfaces are undoped, and the atoms don't vibrate. Whether a layer could be grown, or would relax its strain, separate or take another structure, is untested.", "definitions": "The barrier for electrons is the second layer's conduction edge less the first's, and that for holes is the first's valence edge less the second's. Of the four methods, the last is the result, and the only one that the check against measurements speaks of. The substrate only sets the lattice in the plane. Strain is positive under tension, against a lattice that in an alloy is interpolated linearly between calculated ones.", "barriers_from_the_first_layer_into_the_second_eV": {"r²SCAN": {"electrons": 0.167, "holes": -0.147}, "HSE06": {"electrons": 0.123, "holes": -0.148}, "dielectric-dependent hybrid": {"electrons": 0.168, "holes": -0.067}, "that hybrid with spin–orbit coupling": {"electrons": 0.168, "holes": -0.067}}, "calculated_alignment": "between straddling and staggered, as one barrier is under 0.1 eV", "layers": [{"material": "β-Ga₂O₃", "is_an_ordered_model_of_an_alloy": false, "strains_along_the_cell_vectors_in_the_plane_percent": [-0.46, -0.53], "principal_strains_in_the_plane_percent": [-0.53, -0.46], "strain_along_the_growth_percent": 0.3, "mean_bonds_A": {"Ga–O": 1.993, "Ga–O in tetrahedra": 1.842}, "electronic_permittivity_r2scan": 3.77, "share_of_exact_exchange": 0.266, "orbitals_of_the_edges_r2scan": {"valence": {"O 2p": 0.986, "Ga 3d": 0.007}, "conduction": {"O 2s": 0.32, "O 2p": 0.009, "Ga 4s": 0.657, "Ga 4p": 0.013}}, "gap_eV": {"r²SCAN": 3.073, "HSE06": 4.221, "dielectric-dependent hybrid": 5.102, "that hybrid with spin–orbit coupling": 5.102}, "structure_before_relaxing_A": {"symbols": ["O", "O", "O", "O", "O", "O", "O", "O", "O", "O", "O", "O", "Ga", "Ga", "Ga", "Ga", "Ga", "Ga", "Ga", "Ga"], "cell": [[12.198, 0.0, 0.0], [0.0, 3.023, 0.0], [-1.390733, 0.0, 5.657787]], "positions": [[1.859689, 0.0, 0.622357], [7.958689, 1.5115, 0.622357], [5.69279, 0.0, 1.454051], [11.79179, 1.5115, 1.454051], [9.479996, 0.0, 2.472453], [3.380996, 1.5115, 2.472453], [1.327271, 0.0, 3.185334], [7.426271, 1.5115, 3.185334], [5.114478, 0.0, 4.203736], [-0.984522, 1.5115, 4.203736], [8.947578, 0.0, 5.03543], [2.848578, 1.5115, 5.03543], [7.61399, 0.0, 1.776545], [1.51499, 1.5115, 1.776545], [3.193277, 0.0, 3.881242], [9.292277, 1.5115, 3.881242], [10.81508, 0.0, 1.159846], [4.71608, 1.5115, 1.159846], [-0.007813, 0.0, 4.49794], [6.091187, 1.5115, 4.49794]]}, "structure_after_relaxing_A": {"symbols": ["O", "O", "O", "O", "O", "O", "O", "O", "O", "O", "O", "O", "Ga", "Ga", "Ga", "Ga", "Ga", "Ga", "Ga", "Ga"], "cell": [[12.198, 0.0, 0.0], [0.0, 3.023, 0.0], [-1.383709, 0.0, 5.658251]], "positions": [[1.865232, 0.0, 0.620573], [7.964232, 1.5115, 0.620573], [5.696855, 0.0, 1.444126], [11.795855, 1.5115, 1.444126], [9.482894, 0.0, 2.473753], [3.383894, 1.5115, 2.473753], [1.331397, 0.0, 3.184498], [7.430397, 1.5115, 3.184498], [5.117436, 0.0, 4.214125], [-0.981564, 1.5115, 4.214125], [8.949059, 0.0, 5.037678], [2.850059, 1.5115, 5.037678], [7.598439, 0.0, 1.782496], [1.499439, 1.5115, 1.782496], [3.215851, 0.0, 3.875755], [9.314851, 1.5115, 3.875755], [10.798772, 0.0, 1.152471], [4.699772, 1.5115, 1.152471], [0.015518, 0.0, 4.50578], [6.114518, 1.5115, 4.50578]]}}, {"material": "β-Al₀.₅In₀.₂₅Ga₁.₂₅O₃", "is_an_ordered_model_of_an_alloy": true, "strains_along_the_cell_vectors_in_the_plane_percent": [-1.02, -1.02], "principal_strains_in_the_plane_percent": [-1.02, -1.02], "strain_along_the_growth_percent": 0.86, "mean_bonds_A": {"In–O": 2.129, "Al–O": 1.949, "Ga–O": 1.99, "Ga–O in tetrahedra": 1.843}, "electronic_permittivity_r2scan": 3.59, "share_of_exact_exchange": 0.278, "orbitals_of_the_edges_r2scan": {"valence": {"O 2p": 0.982, "Ga 3d": 0.009}, "conduction": {"O 2s": 0.295, "O 2p": 0.066, "In 5s": 0.138, "Al 3s": 0.075, "Ga 4s": 0.411, "Ga 4p": 0.01}}, "gap_eV": {"r²SCAN": 3.094, "HSE06": 4.196, "dielectric-dependent hybrid": 5.203, "that hybrid with spin–orbit coupling": 5.204}, "structure_before_relaxing_A": {"symbols": ["O", "O", "O", "O", "O", "O", "O", "O", "O", "O", "O", "O", "In", "Al", "Ga", "Al", "Ga", "Ga", "Ga", "Ga"], "cell": [[12.198, 0.0, 0.0], [0.0, 3.023, 0.0], [-1.354097, 0.0, 5.690951]], "positions": [[1.863719, 0.0, 0.626005], [7.962719, 1.5115, 0.626005], [5.702205, 0.0, 1.462575], [11.801205, 1.5115, 1.462575], [9.496006, 0.0, 2.486946], [3.397006, 1.5115, 2.486946], [1.347898, 0.0, 3.204006], [7.446898, 1.5115, 3.204006], [5.141698, 0.0, 4.228377], [-0.957302, 1.5115, 4.228377], [8.980184, 0.0, 5.064947], [2.881184, 1.5115, 5.064947], [7.625494, 0.0, 1.786959], [1.526494, 1.5115, 1.786959], [3.21841, 0.0, 3.903993], [9.31741, 1.5115, 3.903993], [10.82259, 0.0, 1.166645], [4.72359, 1.5115, 1.166645], [0.021313, 0.0, 4.524306], [6.120313, 1.5115, 4.524306]]}, "structure_after_relaxing_A": {"symbols": ["O", "O", "O", "O", "O", "O", "O", "O", "O", "O", "O", "O", "In", "Al", "Ga", "Al", "Ga", "Ga", "Ga", "Ga"], "cell": [[12.198, 0.0, 0.0], [0.0, 3.023, 0.0], [-1.35529, 0.0, 5.704516]], "positions": [[1.83881, 0.0, 0.680566], [8.064891, 1.5115, 0.492754], [5.537548, 0.0, 1.369573], [11.87396, 1.5115, 1.484822], [9.642679, 0.0, 2.625688], [3.28507, 1.5115, 2.442805], [1.297983, -0.0, 3.159358], [7.553576, 1.5115, 3.380815], [5.092226, -0.0, 4.164866], [-0.934905, 1.5115, 4.294964], [9.13695, 0.0, 5.103472], [2.79678, 1.5115, 4.99577], [7.607291, 0.0, 1.835928], [1.474174, 1.5115, 1.806971], [3.168427, -0.0, 3.834544], [9.436385, 1.5115, 4.00174], [10.872104, 0.0, 1.204416], [4.540871, 1.5115, 1.076432], [0.059049, 0.0, 4.582326], [6.083236, 1.5115, 4.507355]]}}], "superlattice": {"thicknesses_A": {"β-Al₀.₅In₀.₂₅Ga₁.₂₅O₃": 14.3, "β-Ga₂O₃": 14.1}, "atoms_held": [1, 4, 7, 10, 13, 16, 19, 21, 23, 25, 26, 28, 31, 34, 37, 39, 41, 44, 46, 48, 51, 53, 54, 56, 58, 60, 63, 66, 69, 72, 75, 78, 80, 82, 85, 88, 91, 93, 95, 98], "structure_before_relaxing_A": {"symbols": ["O", "O", "O", "O", "O", "O", "O", "O", "O", "O", "O", "O", "O", "O", "O", "O", "O", "O", "O", "O", "O", "O", "O", "O", "O", "O", "O", "O", "O", "O", "In", "In", "In", "Al", "Al", "Al", "Ga", "Ga", "Al", "Al", "Ga", "Ga", "Ga", "Ga", "Ga", "Ga", "Ga", "Ga", "Ga", "Ga", "O", "O", "O", "O", "O", "O", "O", "O", "O", "O", "O", "O", "O", "O", "O", "O", "O", "O", "O", "O", "O", "O", "O", "O", "O", "O", "O", "O", "O", "O", "Ga", "Ga", "Ga", "Ga", "Ga", "Ga", "Ga", "Ga", "Ga", "Ga", "Ga", "Ga", "Ga", "Ga", "Ga", "Ga", "Ga", "Ga", "Ga", "Ga"], "cell": [[12.198, 0.0, 0.0], [0.0, 3.023, 0.0], [5.350502, 0.0, 28.406918]], "positions": [[1.83881, 0.0, 0.680566], [12.68152, 0.0, 6.385082], [11.32623, 0.0, 12.089598], [8.064891, 1.5115, 0.492754], [6.709601, 1.5115, 6.19727], [5.354311, 1.5115, 11.901786], [5.537548, 0.0, 1.369573], [4.182258, 0.0, 7.074089], [2.826968, 0.0, 12.778605], [11.87396, 1.5115, 1.484822], [10.51867, 1.5115, 7.189338], [9.16338, 1.5115, 12.893854], [9.642679, 0.0, 2.625688], [8.287389, 0.0, 8.330204], [6.932099, 0.0, 14.03472], [3.28507, 1.5115, 2.442805], [1.92978, 1.5115, 8.147321], [12.77249, 1.5115, 13.851837], [1.297983, 0.0, 3.159358], [12.140693, 0.0, 8.863874], [7.553576, 1.5115, 3.380815], [6.198286, 1.5115, 9.085331], [5.092226, 0.0, 4.164866], [3.736936, 0.0, 9.869382], [11.263095, 1.5115, 4.294964], [9.907805, 1.5115, 9.99948], [9.13695, 0.0, 5.103472], [7.78166, 0.0, 10.807988], [2.79678, 1.5115, 4.99577], [13.63949, 1.5115, 10.700286], [7.607291, 0.0, 1.835928], [6.252001, 0.0, 7.540444], [4.896711, 0.0, 13.24496], [1.474174, 1.5115, 1.806971], [12.316884, 1.5115, 7.511487], [10.961594, 1.5115, 13.216003], [3.168427, 0.0, 3.834544], [1.813137, 0.0, 9.53906], [9.436385, 1.5115, 4.00174], [8.081095, 1.5115, 9.706256], [10.872104, 0.0, 1.204416], [9.516814, 0.0, 6.908932], [8.161524, 0.0, 12.613448], [4.540871, 1.5115, 1.076432], [3.185581, 1.5115, 6.780948], [14.028291, 1.5115, 12.485464], [12.257049, 0.0, 4.582326], [10.901759, 0.0, 10.286842], [6.083236, 1.5115, 4.507355], [4.727946, 1.5115, 10.211871], [9.983153, 0.0, 17.710988], [8.599444, 0.0, 23.36924], [3.884153, 1.5115, 17.710988], [14.698444, 1.5115, 23.36924], [13.814776, 0.0, 18.534542], [12.431067, 0.0, 24.192792], [7.715776, 1.5115, 18.534542], [6.332067, 1.5115, 24.192792], [5.402815, 0.0, 19.564168], [16.217106, 0.0, 25.22242], [11.501815, 1.5115, 19.564168], [10.118106, 1.5115, 25.22242], [10.833027, 0.0, 14.616662], [9.449318, 0.0, 20.274914], [8.065609, 0.0, 25.933164], [4.734027, 1.5115, 14.616662], [15.548318, 1.5115, 20.274914], [14.164609, 1.5115, 25.933164], [14.619066, 0.0, 15.646289], [13.235357, 0.0, 21.30454], [11.851648, 0.0, 26.962792], [8.520066, 1.5115, 15.646289], [7.136357, 1.5115, 21.30454], [5.752648, 1.5115, 26.962792], [6.252689, 0.0, 16.469842], [4.86898, 0.0, 22.128094], [15.683271, 0.0, 27.786345], [12.351689, 1.5115, 16.469842], [10.96798, 1.5115, 22.128094], [9.584271, 1.5115, 27.786345], [15.71636, 0.0, 18.872912], [14.332651, 0.0, 24.531162], [9.61736, 1.5115, 18.872912], [8.233651, 1.5115, 24.531162], [12.717481, 0.0, 15.307919], [11.333772, 0.0, 20.96617], [9.950063, 0.0, 26.624421], [6.618481, 1.5115, 15.307919], [5.234772, 1.5115, 20.96617], [16.049063, 1.5115, 26.624421], [6.718693, 0.0, 18.242886], [5.334984, 0.0, 23.901137], [12.817693, 1.5115, 18.242886], [11.433984, 1.5115, 23.901137], [9.517148, 0.0, 15.937944], [8.133439, 0.0, 21.596196], [6.74973, 0.0, 27.254446], [3.418148, 1.5115, 15.937944], [14.232439, 1.5115, 21.596196], [12.84873, 1.5115, 27.254446]]}, "structure_after_relaxing_A": {"symbols": ["O", "O", "O", "O", "O", "O", "O", "O", "O", "O", "O", "O", "O", "O", "O", "O", "O", "O", "O", "O", "O", "O", "O", "O", "O", "O", "O", "O", "O", "O", "In", "In", "In", "Al", "Al", "Al", "Ga", "Ga", "Al", "Al", "Ga", "Ga", "Ga", "Ga", "Ga", "Ga", "Ga", "Ga", "Ga", "Ga", "O", "O", "O", "O", "O", "O", "O", "O", "O", "O", "O", "O", "O", "O", "O", "O", "O", "O", "O", "O", "O", "O", "O", "O", "O", "O", "O", "O", "O", "O", "Ga", "Ga", "Ga", "Ga", "Ga", "Ga", "Ga", "Ga", "Ga", "Ga", "Ga", "Ga", "Ga", "Ga", "Ga", "Ga", "Ga", "Ga", "Ga", "Ga"], "cell": [[12.198, 0.0, 0.0], [0.0, 3.023, 0.0], [5.350502, 0.0, 28.406918]], "positions": [[1.832436, 0.0, 0.696732], [12.68152, 0.0, 6.385082], [11.340163, -0.0, 12.087401], [8.097799, 1.5115, 0.476354], [6.709601, 1.5115, 6.19727], [5.339076, 1.5115, 11.88961], [5.544359, 0.0, 1.414559], [4.182258, 0.0, 7.074089], [2.786952, -0.0, 12.75883], [11.873058, 1.5115, 1.470311], [10.51867, 1.5115, 7.189338], [9.178485, 1.5115, 12.898095], [9.643993, 0.0, 2.634736], [8.287389, 0.0, 8.330204], [6.902021, -0.0, 13.953606], [3.2831, 1.5115, 2.453679], [1.92978, 1.5115, 8.147321], [12.772964, 1.5115, 13.874165], [1.294034, 0.0, 3.161595], [12.140693, 0.0, 8.863874], [7.552496, 1.5115, 3.373956], [6.198286, 1.5115, 9.085331], [5.08768, 0.0, 4.182685], [3.736936, 0.0, 9.869382], [11.262526, 1.5115, 4.293377], [9.907805, 1.5115, 9.99948], [9.13695, 0.0, 5.103472], [7.784602, -0.0, 10.799429], [2.79678, 1.5115, 4.99577], [13.623548, 1.5115, 10.692308], [7.619892, -0.0, 1.814947], [6.252001, 0.0, 7.540444], [4.841829, -0.0, 13.214322], [1.473396, 1.5115, 1.817218], [12.316884, 1.5115, 7.511487], [10.982506, 1.5115, 13.215108], [3.170625, 0.0, 3.839245], [1.813137, 0.0, 9.53906], [9.430272, 1.5115, 4.002675], [8.081095, 1.5115, 9.706256], [10.865829, 0.0, 1.217845], [9.516814, 0.0, 6.908932], [8.178793, -0.0, 12.589444], [4.557901, 1.5115, 1.105021], [3.185581, 1.5115, 6.780948], [13.996119, 1.5115, 12.480404], [12.257049, 0.0, 4.582326], [10.906136, -0.0, 10.281655], [6.083236, 1.5115, 4.507355], [4.724509, 1.5115, 10.200404], [10.008459, 0.0, 17.720519], [8.599444, 0.0, 23.36924], [3.865551, 1.5115, 17.717226], [14.698444, 1.5115, 23.36924], [13.814776, 0.0, 18.534542], [12.43587, 0.0, 24.203926], [7.715776, 1.5115, 18.534542], [6.327923, 1.5115, 24.173175], [5.402815, 0.0, 19.564168], [16.230728, 0.0, 25.238206], [11.501815, 1.5115, 19.564168], [10.109807, 1.5115, 25.207017], [10.808802, -0.0, 14.567385], [9.449318, 0.0, 20.274914], [8.045667, -0.0, 25.920017], [4.74114, 1.5115, 14.745747], [15.548318, 1.5115, 20.274914], [14.187198, 1.5115, 25.92421], [14.582087, -0.0, 15.600441], [13.235357, 0.0, 21.30454], [11.811192, -0.0, 26.954007], [8.563596, 1.5115, 15.689791], [7.136357, 1.5115, 21.30454], [5.793718, 1.5115, 26.971978], [6.29121, 0.0, 16.490126], [4.86898, 0.0, 22.128094], [15.764757, 0.0, 27.832375], [12.340233, 1.5115, 16.458338], [10.96798, 1.5115, 22.128094], [9.504077, 1.5115, 27.736833], [15.71636, 0.0, 18.872912], [14.356183, 0.0, 24.534394], [9.61736, 1.5115, 18.872912], [8.214171, 1.5115, 24.529134], [12.671478, -0.0, 15.280278], [11.333772, 0.0, 20.96617], [9.918216, -0.0, 26.588301], [6.680855, 1.5115, 15.350859], [5.234772, 1.5115, 20.96617], [16.082804, 1.5115, 26.667118], [6.727254, 0.0, 18.2597], [5.334984, 0.0, 23.901137], [12.808753, 1.5115, 18.239793], [11.433984, 1.5115, 23.901137], [9.553442, 0.0, 15.943597], [8.133439, 0.0, 21.596196], [6.776063, 0.0, 27.307648], [3.356643, 1.5115, 15.971195], [14.232439, 1.5115, 21.596196], [12.828009, 1.5115, 27.178525]]}}, "run_times": ["r²SCAN relaxation of a strained layer in the DFT code, 2 runs (20 atoms): 18 to 35 s each on 16 vCPUs (AMD EPYC).", "r²SCAN bands and permittivity of a strained layer in the DFT code, 2 runs (20 atoms): 74 to 82 s each on 16 vCPUs (AMD EPYC).", "r²SCAN, HSE06, dielectric-dependent hybrid and spin–orbit levels of a strained layer in the DFT code, 2 runs (20 atoms): 75 to 90 s each on 16 vCPUs (AMD EPYC).", "r²SCAN relaxation of the superlattice (100 atoms): 79 s on 16 vCPUs (AMD EPYC)."]}